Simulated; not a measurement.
{"formula": "GaCrS3", "space_group": "Pnma", "property": "relaxed structure and formation energy", "method": {"name": "r²SCAN", "program": "dft", "known_error": "On compounds other than oxides and halides in our tests, it missed measured formation enthalpies by 0.06 eV per atom and volumes by 1.6% on average. Its competing phases and elements may have used one too. Put on one zero, their energies agreed within 0.13 meV per atom in nine of ten, but about one magnetic run in fifty ended in another state."}, "notes": ["A learned potential took the relaxation's first steps, and DFT finished it. No distortion of lower symmetry was looked for, except any that an order of spins or orbitals brings, so the crystal may be unstable against one.", "The hull is built from a list of measured and predicted phases of these elements, in the same method. Most of those were relaxed by a learned potential and then loosely by DFT, which in a few left the potential's cell as it was.", "In our tests the cohesive energies of 22 transition metals missed by 0.4 eV per atom on average, and a compound carries its elements' errors in proportion.", "A label such as S1 counts that element's sites, in the structure's order.", "Our list of phases has no other structure of this formula, so none was compared.", "r²SCAN can choose the wrong magnetic order, or give one to a crystal that really has none."], "caution": "Some of these results are doubtful; see the notes after them.", "structure": {"cell": {"a": 9.783, "b": 3.586, "c": 11.881}, "sites": [["Ga", "4c", 0.2345, 0.25, 0.2042], ["Cr", "4c", 0.404, 0.25, 0.8903], ["S", "4c", 0.2615, 0.25, 0.3932], ["S", "4c", 0.4065, 0.25, 0.683], ["S", "4c", 0.4266, 0.25, 0.0953]], "relaxed_in": "r²SCAN", "before_relaxation": {"source": "a calculated one from the Open Quantum Materials Database", "space_group": "Pnma", "cell": {"a": 9.752, "b": 3.598, "c": 11.954}, "sites": [["Ga", "4c", 0.2328, 0.25, 0.2042], ["Cr", "4c", 0.4045, 0.25, 0.8905], ["S", "4c", 0.2601, 0.25, 0.3933], ["S", "4c", 0.4109, 0.25, 0.6849], ["S", "4c", 0.427, 0.25, 0.0937]]}}, "values": {"formation_energy_eV_per_atom": -0.949, "energy_above_hull_meV_per_atom": 0, "cohesive_energy_eV_per_atom": 3.99, "band_gap_eV": 2.01, "gap_is_direct": false, "least_direct_gap_eV": 2.11, "density_g_per_cm3": 3.47, "volume_Å3_per_atom": 20.84, "magnetic_order": "antiferromagnetic", "kind_of_order_is_decided_in_this_method": true, "net_moment_μB_per_formula_unit": 0.0, "dimensions_of_bonding": 3, "is_polar": false, "nearest_neighbours_Å": {"Ga–S": 2.26, "Cr–S": 2.42}, "neighbours": {"Ga": "4 S (1 at 2.26 and 3 at 2.28 Å) [GaS₄ tetrahedron, angles 100 to 118°]", "Cr": "6 S (2 at 2.42, 3 at 2.45 and 1 at 2.46 Å) [CrS₆ octahedron, angles 82 to 96°]", "S1": "1 Ga at 2.26 Å and 2 Cr at 2.42 Å", "S2": "2 Ga at 2.28 Å and 1 Cr at 2.46 Å", "S3": "1 Ga at 2.28 Å and 3 Cr at 2.45 Å"}, "shortest_distances_of_other_pairs_Å": {"Ga–Cr": 3.15, "Ga–Ga": 3.59, "Cr–Cr": 3.59}, "lowest_mixture_of_other_formulas": [{"formula": "GaCr3S6", "space_group": "P3m1", "share_of_atoms": 0.667, "formation_energy_eV_per_atom": -0.99, "structure_is_from": "the Materials Project"}, {"formula": "Ga2S3", "space_group": "Cc", "share_of_atoms": 0.333, "formation_energy_eV_per_atom": -0.813, "structure_is_from": "the Materials Project"}], "energy_above_that_mixture_meV_per_atom": -18}, "notes_on_the_results": {"notes": ["Through its 4 S, Ga shares edges with 2 Cr, and corners with 2 Ga (Ga–S–Ga 104°) and 3 Cr. Through its 6 S, Cr shares edges with 2 Ga and 4 Cr, and corners with 3 Ga.", "The formation energy is relative to α-Ga, antiferromagnetic bcc Cr and orthorhombic S₈.", "The relaxed crystal is itself among the listed phases, one built by analogy with a form of GaCrSe₃.", "The band gap is indirect, from a point near k = (0.5, 0.16, 0.1) to a point near k = (0.5, 0.35, 0.5). The least direct gap lies at a point near k = (0.5, 0.22, 0.01). Here k is in the reciprocal axes of the conventional cell.", "Without a U, the gap in r²SCAN of a compound with moments on an open d shell can be several times too narrow."]}, "run_times": {"relaxation_and_ground_state": ["The learned potential PET-OMat, first guess at the structure, which DFT may not use (20 atoms): 10 s on 4 vCPUs (AMD EPYC).", "r²SCAN single point, 8 runs (20 atoms): from 8 s (24 k-points, light settings) to 24 s (24 k-points, spin-polarised, light settings) on 4 vCPUs (AMD EPYC), summing to 2.5 min.", "r²SCAN single point, 7 runs (spin-polarised): from 11 s (20 atoms, 96 k-points) to 16 s (40 atoms, 12 k-points, light settings) on 16 vCPUs (AMD EPYC), summing to 92 s.", "r²SCAN relaxation (20 atoms, 24 k-points, spin-polarised, 6 steps): 11 s on 16 vCPUs (AMD EPYC).", "r²SCAN single point with band energies, 3 runs (20 atoms, 96 k-points, spin-polarised): from 17 s (bands at 15 k-points) to 36 s (bands at 83 k-points) on 16 vCPUs (AMD EPYC), summing to 81 s.", "Together these used 60 vCPU-minutes."]}}